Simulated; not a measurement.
{"formula": "IrZnIn2", "space_group": "P6_3/mmc", "property": "Mössbauer parameters", "of": {"nucleus": "193Ir"}, "method": {"name": "r²SCAN", "program": "dft", "known_error": "These runs use's own PAW data, which differ from the ground state's."}, "notes": ["Spin–orbit coupling is left out, which can move the gradients at and beside Ir and In. In our tests it moved some heavy elements' by next to nothing, and Bi's in Bi₂Se₃ by over half."], "structure": {"cell": {"a": 4.443, "c": 8.602}, "sites": [["Ir", "2c", "1/3", "2/3", 0.25], ["Zn", "2b", 0, 0, 0.25], ["In", "4f", "1/3", "2/3", 0.5818]], "relaxed_in": "r²SCAN", "starting_structure": "a calculated one from the Alexandria database"}, "values": {"sites": {"Ir": {"isomer_shift_mm_per_s": -0.6, "quadrupole_splitting_mm_per_s": 0.61, "Vzz_1e21_V_per_m2": 3.96, "asymmetry": 0, "Vzz_axis": "along c (towards a neighbouring In)"}}}, "ground_state": {"method": "r²SCAN", "program": "dft", "energy_above_hull_meV_per_atom": 54, "magnetic_order": "none"}, "notes_on_the_results": {"notes": ["The parameters are for atoms at rest. Velocities are for the γ ray of 73 keV. The splitting has the sign of eQVzz, for the ground level's tabulated quadrupole moment Q of +751 mb (Stone, IAEA, INDC(NDS)-0833, 2021).", "By Löwdin's projections in the DFT code, Ir's d orbitals hold 8.36 electrons, and dxy + dx²−y² − (dxz + dyz)/2 − dz² is +0.13, with z along the axis of Vzz. These counts move charge from anions to cations, so they compare only between sites with like neighbours, and to about 0.03 electron. A positive imbalance makes Vzz more positive, but uneven p orbitals, which aren't counted, often outweigh it.", "The isomer shift is against Ir metal, from the density at the nucleus by a straight line that is fitted to the measured shifts of 7 sites. So few sites make the known error itself unsure, and five of them are complex ions, which we calculated in salts of our own choice."]}, "run_times": {"this_property": ["r²SCAN single point with electric field gradients (8 atoms, 3,610 k-points): 28 s on 4 vCPUs (Intel Xeon).", "r²SCAN single point with electric field gradients on a coarser k-mesh as a check (8 atoms, 1,568 k-points): 64 s on 4 vCPUs (Intel Xeon).", "r²SCAN single point (8 atoms, 726 k-points): 19 s on 4 vCPUs (AMD EPYC).", "Together these used 7.4 vCPU-minutes."]}}